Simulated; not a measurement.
{"formula": "Ca2BiF", "space_group": "P4/nmm", "property": "Bader charges", "method": {"name": "r²SCAN, with Bader's analysis of the density", "program": "our DFT code", "known_error": "In our tests on over 100 crystals, our DFT code's and VASP's mean charges of an element differed by 0.01 e in the median, and by about 0.3 e at most, in perchlorates, where our DFT code's match a calculation with all the electrons."}, "notes": ["A Bader charge is not an oxidation state: in a salt it's usually smaller, and in an alloy it also counts how the atoms share the space.", "Our own script averages the atoms' charges, and gives any maximum of the density on a bond between two like atoms of a non-metal or metalloid to those atoms.", "The values leave out spin–orbit coupling.", "The remaining notes are on the crystal's structure and ground state.", "The ground state's two gaps alone don't show whether spin–orbit coupling has inverted the bands.", "Without spin–orbit coupling, the gap in r²SCAN of a compound of Pb, Bi or Po can be far wider than the real one, as it is in PbTe and Bi₂Te₃.", "With spin–orbit coupling a gap in r²SCAN is usually too narrow, unless the bands are inverted, so it needn't be nearer the real one than the gap without."], "structure": {"origin_choice": 2, "cell": {"a": 4.678, "c": 8.857}, "sites": [["Ca", "2a", 0.75, 0.25, 0], ["Ca", "2c", 0.25, 0.25, 0.3498], ["Bi", "2c", 0.25, 0.25, 0.7162], ["F", "2c", 0.25, 0.25, 0.0825]], "relaxed_in": "r²SCAN", "starting_structure": "a calculated one from the Alexandria database"}, "values": {"mean_charges_e": {"Ca": 1.47, "Bi": -2.01, "F": -0.93}, "mean_basin_volumes_Å3": {"Ca": 14.5, "Bi": 54.5, "F": 13.4}}, "ground_state": {"method": "r²SCAN", "program": "our DFT code", "energy_above_hull_meV_per_atom": 63, "magnetic_order": "none"}, "notes_on_the_results": {"notes": ["The remaining notes are on the crystal's structure and ground state.", "Another structure of this formula, one from Alexandria in space group P2_1/c, lies 49 meV per atom below the crystal."]}, "run_times": {"this_property": ["Our DFT code, r²SCAN single point with Bader charges (8 atoms, 192 k-points): 12 s on 4 vCPUs (Intel Xeon)."]}}